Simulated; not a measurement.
{"film": "amorphous In–Zn oxide (In:Zn = 1:2)", "defect": "an oxygen vacancy", "method": "Plane-wave PAW DFT in VASP 6.6.1, with the potentials In_d, Ga_d_GW, Zn, O and H, at 450 eV, in a periodic amorphous cell of about 72 metal atoms, made self-consistent at the one k-point (¼, ¼, ¼). Each run begins with a rough one in PBEsol, which in a charged cell gives a BRMIX warning, as it starts from neutral atoms. Every run is a single point at a structure that r²SCAN relaxed in our DFT code, in a cell that a learned potential had quenched. A defect's structure is a minimum from a search about one site. It needn't be the lowest there, nor its charge the stable one. The cell has one defect for about 100 O, and a uniform background cancels any charge. Its O are matched to the perfect film's by the least movement, which also names any vacant site, and a distance from the defect is from the nearest of that site and its H. r²SCAN and LAK are meta-GGAs, and HSE06 is a screened hybrid. A shift is a core electron's binding energy, as XPS sees it, less its element's mean in the perfect cell. An initial-state shift has no hole, and is that of the depth of r²SCAN's 1s level, for the metals too. A shift with the hole comes from the cost in total energy of taking an electron from one atom's O 1s, In 3d, Ga 2p or Zn 2p shell and out of the cell, while the valence electrons relax, without spin, and the atoms and the other core electrons are held. That cost less the 1s level's depth is set against its mean over eight O, or two atoms of that metal, drawn at random from the perfect cell, and the difference is added to the initial-state shift. A defect's cell is aligned with the perfect one on the levels of the half of the atoms that lie furthest from the defect. The atoms described are any hydroxyl's O, the nearest metal to any H on metal and, where electrons are trapped, the nearby metal or pair of metals whose spheres gain most s electrons in r²SCAN. Beside an H, those must also match the metals that hold the electrons in our DFT code. If that leaves no O or no metal, the most changed one is added, which is that within 4 Å whose 1s level the defect moves most, up or down. In, Ga and Zn count as bonded to O within 2.65, 2.35 and 2.5 Å, and to H within 2.45, 2.2 and 2.25, and H to O within 1.3.", "film's_making": "The film is modelled by 7 cubic, periodic and stoichiometric cells of 156 atoms, with no surface and no hydrogen of their own. A learned potential cooled each from a melt, at 10 K/ps from 1,900 to 700 K, at no pressure. 1 more of this film's cells was dropped for beginning to crystallise. r²SCAN relaxed the cells to zero pressure, though a cube keeps a shear stress of about 1 GPa, and aged them: it put a vacancy (neutral, and +2) or a proton at each O, or a hydride beside each metal atom, relaxed, undid that and relaxed again, and kept any form that was over 0.04 eV lower with no O–O or metal–metal bond. A wider search can still find lower ones. A sputtered or ALD film isn't made so, and its structure may differ.", "known_errors": "An initial-state shift can have the wrong sign beside a defect: in our first 450 or so defects, r²SCAN's hole added 0.4 to 1.0 eV at a hydroxyl, and took 0.3 to 1.0 eV from a metal with trapped electrons, 0.2 ± 0.1 from a hydride's metal and 0.1 ± 0.2 from an O beside a vacancy. Beside a charged defect that was alone, with no free carriers, the shifts would be roughly 0.2 eV higher for each positive charge and lower for each negative one, which can be 100% of them, and that isn't added. The few drawn atoms leave the zero of the shifts with a hole unsure by about 0.04 eV, or 8% of a shift of 0.5 eV. In five defects' cells, a cutoff of 600 eV or four k-points moved r²SCAN's shifts by at most 0.01 eV, or 2% of their mean size. Between gases, such shifts were within about 5% of those of PySCF with all electrons, though each metal had only two or three gases. No larger cell was tried, and no second code has repeated a film.", "lab_check": "Against hydroxyls' measured O 1s shifts in eight crystalline hydroxides and oxyhydroxides, r²SCAN's were 14% (0.16 eV) off on average, mostly too small, which passes our bar of 25%. LAK's and HSE06's were 12% off. In amorphous InGaZnO₄, ZnGa₂O₄ and ZnAl₂O₄, seven separations of O 1s from a metal's line, less the same in that metal's own oxide, were 92% (0.23 eV) off in r²SCAN, which misses that bar, though the sources themselves scatter by 0.1 to 0.3 eV. The shifts of metal–metal bonds in GaSe and InSe had the right sign and were 33% too small, but are too few for a test. No shift at a vacancy or a hydride was checked.", "series": "XPS shifts: oxygen vacancies in amorphous In–Zn oxide (In:Zn = 1:2)", "cell": {"name": "cell 6, site 117", "atoms_with_no_defect": "In24 Zn48 O84", "side_Å": 12.61, "film's_density_g/cm³": 6.17}, "charge": "0", "metals_about_the_vacant_site_in_the_perfect_film": "In2Zn2", "atoms_within_4_Å_of_the_defect_or_described_below,_by_their_numbers_in_this_cell,_xyz_in_Å": "the vacant site: 0.00 0.00 0.00; In 17: 0.48 0.62 1.33; Zn 53: -1.88 0.29 0.19; Zn 64: 0.53 1.62 -1.69; In 15: 0.54 -2.44 0.10; O 73: 1.51 -1.44 1.85; O 152: 0.12 -1.98 -2.03; Zn 66: -1.38 -0.86 -2.43; O 98: -2.58 -1.21 -0.86; O 84: 2.29 1.65 1.01; O 116: 2.22 0.86 -1.94; O 89: -0.83 0.97 -2.84; O 110: -1.04 -2.57 1.54; O 72: -2.47 2.02 -0.60; O 88: -0.17 2.76 1.81; O 82: -2.73 -0.41 1.88; O 104: 0.14 3.28 -0.88; O 153: 0.01 0.50 3.48; In 18: 2.27 -1.18 -2.44; O 93: 2.49 -2.45 -0.80; In 13: -1.39 -1.08 3.36; Zn 56: 1.46 3.47 0.62; In 16: -1.55 3.58 0.51", "about_this_form": ["In r²SCAN this form's highest filled level lies 0.3 to 0.7 eV under the conduction edge. ", "The film doesn't go back once this defect is undone, so its changes include a lasting rearrangement.", "Zn 64 gains under 0.2 e of Bader charge in our DFT code's r²SCAN, or a tenth of the two trapped electrons, so it isn't counted as sharing them."], "atoms": [{"line": "O 1s of atom 89", "is": "the most changed O within 4 Å", "neighbours_(and_how_many_O_each_metal_has)": "Zn at 1.89 Å (3 O), Zn at 1.96 Å (4 O), Zn at 2.00 Å (4 O), Zn at 2.05 Å (4 O)", "from_the_defect_Å": 3.11, "in_the_perfect_film": "Zn at 1.93 Å (4 O), Zn at 1.94 Å (4 O), Zn at 1.99 Å (4 O), Zn at 2.00 Å (4 O)", "moved_from_there_Å": 0.14, "initial-state_shift_in_r²SCAN_eV": 0.05, "of_which_the_change_from_the_perfect_film_eV": 0.34, "shift_with_the_hole_eV": {"r²SCAN": 0.13, "LAK": 0.1, "HSE06": 0.11}}, {"line": "In 3d of atom 17", "is": "a metal with a share of the trapped electrons", "neighbours": "O at 2.11, 2.21, 2.29 and 2.35 Å; nearest metal Zn at 2.64 Å", "from_the_defect_Å": 1.54, "in_the_perfect_film": "O at 2.11, 2.17, 2.18, 2.20, 2.21 and 2.29 Å; nearest metal Zn at 3.11 Å", "moved_from_there_Å": 0.64, "s_electrons_gained_in_r²SCAN": 0.17, "initial-state_shift_in_r²SCAN_eV": 0.27, "of_which_the_change_from_the_perfect_film_eV": 0.46, "shift_with_the_hole_eV": {"r²SCAN": -0.32, "LAK": -0.31, "HSE06": -0.36}}, {"line": "Zn 2p of atom 64", "is": "a metal that gains s electrons but holds little of the trapped ones", "neighbours": "O at 1.87, 1.89 and 1.89 Å; nearest metal Zn at 2.91 Å", "from_the_defect_Å": 2.4, "in_the_perfect_film": "O at 1.93, 1.96, 1.98 and 2.00 Å; nearest metal Zn at 2.94 Å", "moved_from_there_Å": 0.42, "s_electrons_gained_in_r²SCAN": 0.06, "initial-state_shift_in_r²SCAN_eV": 0.51, "of_which_the_change_from_the_perfect_film_eV": 0.73, "shift_with_the_hole_eV": {"r²SCAN": 0.19, "LAK": 0.13, "HSE06": 0.19}}], "other_atoms_within_4_Å": {"columns": "the atom (and its neighbours), its distance from the defect in Å, its initial-state shift in r²SCAN, and the change in that from the perfect film, in eV", "rows": ["Zn 53 (3 O, was 4 O) 1.91 0.79 0.78", "In 15 (5 O, was 6 O) 2.50 0.36 0.38", "O 73 (In4) 2.78 0.10 0.20", "O 152 (In2Zn2) 2.84 0.14 0.28", "Zn 66 (4 O) 2.92 -0.09 0.17", "O 98 (In2Zn2) 2.98 -0.04 0.10", "O 84 (In2Zn2) 3.00 0.00 0.14", "O 116 (In2Zn, was In2Zn2) 3.07 0.18 -0.25", "O 110 (In3Zn) 3.17 -0.39 0.15", "O 72 (InZn3) 3.25 0.35 0.07", "O 88 (In2Zn2) 3.30 -0.42 -0.27", "O 82 (In2Zn2) 3.35 0.10 0.14", "O 104 (InZn3) 3.40 0.04 0.12", "O 153 (In3Zn) 3.52 0.18 0.28", "In 18 (5 O) 3.53 -0.24 -0.02", "O 93 (In3) 3.59 -0.39 0.09", "In 13 (5 O) 3.79 0.23 0.28", "Zn 56 (5 O) 3.82 -0.39 -0.14", "In 16 (5 O) 3.93 -0.08 -0.14"]}, "initial-state_shifts_in_r²SCAN_of_the_cell's_83_O": {"mean_change_from_the_perfect_film_of_the_13_within_4_Å_eV": 0.11, "greatest_eV": {"here": 0.57, "at_the_same_sites_in_the_perfect_film": 0.61}, "number_over_+0.8_eV": {"here": 0, "at_the_same_sites_in_the_perfect_film": 0}}, "mean_seconds_for_one_hole_on_16_vCPUs,_with_the_last_two_starting_from_r²SCAN's_orbitals": {"the start in PBEsol": 204, "r²SCAN": 346, "LAK": 422, "HSE06": 1900}, "run_times": ["r²SCAN ground state, with core levels and field gradients, in VASP, 2 runs (155 to 156 atoms): 397 to 556 s each on 16 vCPUs (AMD EPYC).", "single points with a core hole in r²SCAN, then LAK, then HSE06, in VASP, 3 runs (155 atoms): 2,058 to 3,950 s each on 16 vCPUs (AMD EPYC, Intel Xeon).", "LAK ground state, with core levels and field gradients, in VASP (155 atoms): 392 s on 16 vCPUs (AMD EPYC).", "HSE06 ground state, with core levels and field gradients, in VASP (155 atoms): 2,381 s on 16 vCPUs (Intel Xeon)."]}